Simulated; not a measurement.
{"formula": "TmPt2Sn", "space_group": "P6_3/mmc", "property": "electric field gradients and quadrupole couplings", "method": {"name": "r²SCAN", "program": "our DFT code", "known_error": "These runs use's own PAW data, which differ from the ground state's."}, "notes": ["The gradients are for atoms at rest. Vzz is the tensor's principal value of largest size.", "Spin–orbit coupling is left out, which can move the gradients at and beside Pt and Sn. In our tests it moved some heavy elements' by next to nothing, and Bi's in Bi₂Se₃ by over half.", "We haven't compared a gradient at Pt with measurement, so the known error doesn't cover it.", "In our tests on five metals of lanthanides with 4f in the core, each relaxed in both codes, our DFT code's and VASP's gradients at atoms other than the lanthanide and Pt differed by up to a quarter, and small ones and their asymmetries by more.", "The remaining notes are on the crystal's structure and ground state.", "Tm is calculated as trivalent, with its 4f electrons held in the core, so their moment and levels are left out. Its PAW file is pslibrary's, regenerated with an added f projector that was set by agreement with VASP.", "The ground state's values with spin–orbit coupling are our DFT code's without it, plus the changes that VASP finds in r²SCAN, since our DFT code can't add it with our PAW files that hold 4f electrons in the core."], "caution": "Some of these results are doubtful; see the notes after them.", "values": {"sites": {"Tm": {"Vzz_1e21_V_per_m2": null}, "Pt": {"Vzz_1e21_V_per_m2": -13.2, "asymmetry": 0.0, "Vzz_axis": "along c (towards a neighbouring Pt)"}, "Sn": {"Vzz_1e21_V_per_m2": 19.4, "asymmetry": 0.0}}}, "structure": {"cell": {"a": 4.499, "c": 8.968}, "sites": [["Tm", "2c", "1/3", "2/3", 0.25], ["Pt", "4f", "1/3", "2/3", 0.5898], ["Sn", "2a", 0, 0, 0]], "relaxed_in": "r²SCAN", "starting_structure": "a calculated one from the Open Quantum Materials Database"}, "ground_state": {"method": "r²SCAN", "program": "our DFT code", "energy_above_hull_meV_per_atom": 0, "magnetic_order_without_4f_moments": "none"}, "notes_on_the_results": {"notes": ["In 10²¹ V/m², Vzz comes out as −9.17 (asymmetry 0.00) at Tm. That isn't given as a value, since the 4f electrons are frozen as a round shell, which leaves out their own gradient.", "By Löwdin's projections in our DFT code, Pt's d orbitals hold 9.05 electrons, and dxy + dx²−y² − (dxz + dyz)/2 − dz² is −0.08, with z along the axis of Vzz. These counts move charge from anions to cations, so they compare only between sites with like neighbours, and to about 0.03 electron. A positive imbalance makes Vzz more positive, but uneven p orbitals, which aren't counted, often outweigh it.", "The gradient at Pt is what is left of large parts that cancel.", "At Sn, a coarser mesh of k-points may change the gradient by up to a quarter, or by 0.04 × 10²¹ V/m² where it is small.", "The remaining notes are on the crystal's structure and ground state.", "Learned potentials relaxed some other structures of this formula and put them higher, and DFT didn't calculate them, so one may still be lower."]}, "run_times": {"this_property": ["Our DFT code, r²SCAN single point with electric field gradients (8 atoms, 2,916 k-points): 32 s on 4 vCPUs (Intel Xeon).", "Our DFT code, r²SCAN single point with electric field gradients on a coarser k-mesh as a check (8 atoms, 1,372 k-points): 30 s on 4 vCPUs (Intel Xeon).", "Our DFT code, r²SCAN single point (8 atoms, 726 k-points): 19 s on 4 vCPUs (AMD EPYC).", "Together these used 5.4 vCPU-minutes."]}}